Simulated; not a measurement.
{"formula": "V4SnGeN2", "space_group": "P-6m2", "property": "magnetic ordering temperature, exchange couplings and magnons", "method": {"name": "r²SCAN linear response, with a classical Monte Carlo", "program": "The DFT code and UppASD 6.0.2"}, "notes": ["The spins are turned slightly, with all the electrons free to relax, and the energy is mapped on E = −Σ J e·e over pairs of unit vectors, so a positive J favours parallel spins.", "The model leaves out anisotropy, which can hold a collinear order against a small gain.", "The Curie–Weiss temperature is much rougher than an ordering temperature, and can have the wrong sign where couplings compete.", "A coupling's neighbours are the number of such pairs that an atom of its first site has, on average.", "An element's sites are numbered as they come in the structure.", "The values leave out spin–orbit coupling.", "The remaining notes are on the crystal's structure and ground state.", "r²SCAN can give a metal moments that are too large, or that the real one lacks, and can choose the wrong order."], "caution": "Some of these results are doubtful; see the notes after them.", "values": {"curie_temperature_K": null, "mean_field_temperature_K": null, "curie_weiss_temperature_K": -653, "model_keeps_the_order": false, "magnon_bandwidth_meV": null, "mean_spins_with_what_they_induce_μB": {"V1": 1.29, "V2": 1.53}, "chief_couplings": [{"pair": "V1–V2", "distance_Å": 2.68, "neighbours": 3, "spins": "opposed", "J_meV": -53.3}, {"pair": "V1–V2", "distance_Å": 4.08, "neighbours": 3, "spins": "opposed", "J_meV": -10.2}, {"pair": "V1–V1", "distance_Å": 3.07, "neighbours": 6, "spins": "parallel", "J_meV": -3.3}, {"pair": "V1–V1", "distance_Å": 4.01, "neighbours": 1, "spins": "parallel", "J_meV": 54.4}, {"pair": "V2–V2", "distance_Å": 3.07, "neighbours": 6, "spins": "parallel", "J_meV": 4.1}, {"pair": "V2–V2", "distance_Å": 4.52, "neighbours": 1, "spins": "parallel", "J_meV": 63.7}, {"pair": "V2–V2", "distance_Å": 6.14, "neighbours": 6, "spins": "parallel", "J_meV": -7.3}]}, "structure": {"cell": {"a": 3.071, "c": 12.547}, "sites": [["V", "2g", 0, 0, 0.3404], ["V", "2h", "1/3", "2/3", 0.1803], ["Sn", "1a", 0, 0, 0], ["Ge", "1d", "1/3", "2/3", 0.5], ["N", "2i", "2/3", "1/3", 0.2595]], "relaxed_in": "r²SCAN", "starting_structure": "a calculated one from the Open Quantum Materials Database"}, "ground_state": {"method": "r²SCAN", "program": "dft", "energy_above_hull_meV_per_atom": 105, "magnetic_order": "ferrimagnetic"}, "notes_on_the_results": {"notes": ["In this calculation it is a metal.", "All of one atom's couplings add up to: V1 +196, V2 +221 meV. In such a sum each counts as positive where it favours this order. The model fades them out between 12 and 24 Å, and each sum is of the faded ones, though the chief couplings are given whole. Couplings that aren't listed change these sums markedly. In the model, parallel spins lie 191 meV per spin above this order, with the structure held.", "Cooled in UppASD, the model ends in a spiral or canted state, 1.5 meV per spin below this order. That gain is 1.5% of the cooled state's energy. In that state the V1–V2 pairs at 2.68 Å that are opposed in this order have a mean cosine of −0.92, and the V2–V2 pairs at 6.14 Å that are parallel in this order have a mean cosine of +0.26.", "In a classical Monte Carlo (UppASD) the cooled state orders at 340 K, against 822 K in mean field. Since that state isn't the collinear order that was calculated, neither of its temperatures is given as a value. Couplings from small turns may not hold so far from the calculated order, so they suggest only that turning some spins would lower it. In a ferrimagnet the Curie–Weiss temperature describes only the susceptibility far above the transition, and says little about the transition itself.", "The response is on a k-mesh of 1,024 points, with a smearing of 0.1 eV.", "A metal's distant couplings converge slowly. In our test on 142 metals of up to 16 atoms, by the force theorem, a k-mesh 1.5 times as fine, with the couplings faded out by 36 Å, changed the mean-field temperature by a median 1%. It changed those stiffnesses and magnon speeds that we would give as values by a median 3%, and one in ten by over 14%, and it reversed the order's stability against small turns in 9 of the metals."]}, "run_times": {"this_property": ["r²SCAN single point (8 atoms, 243 k-points, spin-polarised, light settings): 12 s on 4 vCPUs (Intel Xeon).", "r²SCAN single point with exchange couplings (8 atoms, 1,024 k-points, spin-polarised): 15 min on 8 vCPUs (Intel Xeon).", "UppASD, classical Heisenberg Monte Carlo temperature scan with the model's ground state (4 spins and 4,554 couplings per cell, supercells of some thousands of spins): 39 min on 4 vCPUs (AMD EPYC).", "Together these used 4.6 vCPU-hours."]}}